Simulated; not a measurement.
{"formula": "Hf8C3N4", "space_group": "C2/m", "property": "electric field gradients and quadrupole couplings", "method": {"name": "r²SCAN", "program": "dft", "known_error": "In our tests on 74 crystals, 83 quadrupole couplings of various elements lay typically 10% from the measured ones, and within 25% four times in five, though small ones can be far off."}, "notes": ["The gradients are for atoms at rest. Vzz is the tensor's principal value of largest size. A coupling is the size of eQVzz/h, for the isotope's tabulated quadrupole moment Q (Stone, IAEA, INDC(NDS)-0833, 2021). A site's number counts its element's sites in the structure's order.", "Spin–orbit coupling is left out, which can move the gradients at and beside Hf. In our tests it moved some heavy elements' by next to nothing, and Bi's in Bi₂Se₃ by over half."], "caution": "Some of these results are doubtful; see the notes after them.", "values": {"sites": {"Hf1": {"Vzz_1e21_V_per_m2": -15.0, "asymmetry": 0.97, "isotope": "177Hf", "quadrupole_coupling_size_MHz": 1225, "highest_NQR_line_MHz": 236}, "Hf2": {"Vzz_1e21_V_per_m2": -25.3, "asymmetry": 0.22, "isotope": "177Hf", "quadrupole_coupling_size_MHz": 2060, "highest_NQR_line_MHz": 439}, "Hf3": {"Vzz_1e21_V_per_m2": 21.0, "asymmetry": 0.8, "isotope": "177Hf", "quadrupole_coupling_size_MHz": 1711, "highest_NQR_line_MHz": 341}, "Hf4": {"Vzz_1e21_V_per_m2": -13.7, "asymmetry": 0.36, "isotope": "177Hf", "quadrupole_coupling_size_MHz": 1115, "highest_NQR_line_MHz": 236}, "C1": {"Vzz_1e21_V_per_m2": 0.38, "asymmetry": 0.18}, "C2": {"Vzz_1e21_V_per_m2": -0.3, "asymmetry": 0.79}, "N1": {"Vzz_1e21_V_per_m2": -0.35, "asymmetry": 0.31, "Vzz_axis": "at 25° to its shortest bond (to Hf)", "isotope": "14N", "quadrupole_coupling_size_MHz": 0.173, "highest_NQR_line_MHz": 0.143}, "N2": {"Vzz_1e21_V_per_m2": -0.46, "asymmetry": 0.92, "Vzz_axis": "at 13° to its shortest bond (to Hf)", "isotope": "14N", "quadrupole_coupling_size_MHz": 0.228, "highest_NQR_line_MHz": 0.224}, "N3": {"Vzz_1e21_V_per_m2": 0.4, "asymmetry": 0.65, "Vzz_axis": "at 69° to its shortest bond (to Hf)", "isotope": "14N", "quadrupole_coupling_size_MHz": 0.2, "highest_NQR_line_MHz": 0.182}}}, "structure": {"cell": {"a": 9.125, "b": 9.148, "c": 6.46, "beta": 134.85}, "sites": [["Hf", "4g", 0, 0.2481, 0], ["Hf", "4h", 0, 0.2552, 0.5], ["Hf", "4i", 0.2541, 0, 0.4995], ["Hf", "4i", 0.2549, 0, 0.0116], ["C", "2a", 0, 0, 0], ["C", "4f", 0.25, 0.25, 0.5], ["N", "2b", 0, 0.5, 0], ["N", "2d", 0, 0.5, 0.5], ["N", "4e", 0.25, 0.25, 0]], "relaxed_in": "r²SCAN", "starting_structure": "a calculated one from the Alexandria database"}, "ground_state": {"method": "r²SCAN", "program": "dft", "energy_above_hull_meV_per_atom": 25, "magnetic_order": "none"}, "notes_on_the_results": {"notes": ["At N1, a coarser mesh of k-points changes the gradient by 11%.", "At N3, a coarser mesh of k-points changes the gradient by 13%.", "By Löwdin's projections, N1's p orbital along the axis of Vzz holds 1.42 electrons, and the two across it 1.41 each on average; N2's p orbital along the axis of Vzz holds 1.40 electrons, and the two across it 1.39 each on average; N3's p orbital along the axis of Vzz holds 1.41 electrons, and the two across it 1.42 each on average. These counts move charge from anions to cations, so they compare only between sites with like neighbours, and to about 0.03 electron. In our tests an imbalance of under 0.2 electron followed the gradient poorly.", "At Hf1, Hf2, Hf3, Hf4, C1 and C2, a coarser mesh of k-points may change the gradient by up to a quarter, or by 0.04 × 10²¹ V/m² where it is small.", "Where the asymmetry is near 1, Vzz's sign and axis say little."]}, "run_times": {"this_property": ["r²SCAN single point with electric field gradients, 2 runs (15 atoms): 23 s (8×8×8 k-mesh) and 41 s (10×10×10 k-mesh) on 16 vCPUs (AMD EPYC).", "r²SCAN single point (15 atoms, 8×8×8 k-mesh): 38 s on 16 vCPUs (AMD EPYC).", "Together these used 27 vCPU-minutes."]}}